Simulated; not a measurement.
{"formula": "LiBaPuTe3", "space_group": "Cmcm", "property": "magnetic ground state among collinear orders", "method": {"name": "r²SCAN+rVV10", "program": "dft", "known_error": "On compounds of Ce, Yb and the actinides in our tests, it told rightly whether a magnet has a net moment or is an antiferromagnet in 29 of 41, and gave moments to 30 of 43 that have no magnetic order."}, "notes": ["The moments are spins alone, and a site's is that within a sphere whose radius is about 0.4 of its atom's shortest bond.", "The values with spin–orbit coupling rest on a further run, with no atom moved and the spins started along c. All the others leave it out. A small change in an actinide's spin doesn't show that the coupling matters little.", "A partly filled 5f shell has several states in r²SCAN, and a calculation can end in one that is up to 0.1 eV per atom above the lowest, with another gap and another ranking of the magnetic orders.", "The moments on plutonium are the spins alone, without the orbital moment, which opposes the spin and is usually as large or larger. The real moments on plutonium, and their order, may be quite different, or they may vanish. With five 5f electrons plutonium's real moment is about 1 μB at most, and with six it is zero, so a larger spin here doesn't mean a larger real moment.", "With moments on an open 5f shell, the gap in r²SCAN+rVV10 was typically one to two thirds of HSE06's in our tests, both without spin–orbit coupling, which may narrow them.", "With spin–orbit coupling a gap in r²SCAN+rVV10 is usually too narrow, so it needn't be nearer the real one than the gap without."], "caution": "Some of these results are doubtful; see the notes after them.", "structure": {"cell": {"a": 4.623, "b": 14.78, "c": 11.613}, "sites": [["Li", "4c", 0, 0.4739, 0.25], ["Ba", "4c", 0, 0.7506, 0.25], ["Pu", "4a", 0, 0, 0], ["Te", "4c", 0, 0.0752, 0.25], ["Te", "8f", 0, 0.3622, 0.0604]], "relaxed_in": "r²SCAN+rVV10", "starting_structure": "a calculated one from the Open Quantum Materials Database"}, "values": {"magnetic_order": "antiferromagnetic", "kind_of_order_is_decided_in_this_method": true, "net_moment_μB_per_formula_unit": 0.0, "site_moments_μB": {"Pu": [4.96, -4.96]}, "with_spin_orbit": {"sizes_of_spin_moments_μB": {"Pu": 4.77}}, "without_it_on_the_same_k_points": {"sizes_of_spin_moments_μB": {"Pu": 4.96}}}, "ground_state": {"method": "r²SCAN+rVV10", "program": "dft", "energy_above_hull_meV_per_atom": 0}, "notes_on_the_results": {"notes": ["By their coarse meshes of k-points, the list's energies can be several meV off.", "Spins are opposed in all of the Pu–Pu pairs at 4.62 Å and in all at 5.81 Å. The spins form alternating (112) layers, 3.5 Å apart.", "This is the lowest state found from nine collinear starts. The list's distances and energies, per Pu, are from rougher runs with fewer k-points, on the structure relaxed from parallel spins. With the two compared states relaxed and with the full k-points, this state lies 13.5 meV per Pu below parallel spins. The order that is lowest in the list has no final run to set against this one, so the pattern of the opposed spins is in doubt. In rougher runs, whose k-points may differ, another magnetic order lies only 3.8 meV per Pu above the one that is given, and has a gap in r²SCAN+rVV10 that is about 0.3 eV narrower. The list leaves out further states, from −8.2 up.", "The ground state's band edges weren't searched for again with spin–orbit coupling, so its gap with that may be too wide."]}}